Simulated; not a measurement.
{"formula": "C10H10AgClN4O4S", "space_group": "P2_12_12", "property": "effective masses", "method": {"name": "r²SCAN+rVV10 without spin–orbit coupling or phonons, as the bare bands' conductivity masses, averaged over each edge's carriers at 300 K", "program": "The DFT code and BoltzTraP2 26.3.1"}, "notes": ["The layers lie in the ab plane.", "A carrier's mass is the harmonic mean over directions.", "The distance to the next band is the least at one k-point, among the states within 0.1 eV of the edge.", "Coordinates of k are in the reciprocal axes of the conventional cell.", "The remaining notes are on the crystal's structure and ground state.", "r²SCAN+rVV10 puts Cu's and Ag's filled d levels too high, so such a compound's gap is typically 0.6 to 1.1 eV too narrow, and can close."], "caution": "Some of these results are doubtful; see the notes after them.", "values": {"electron_mass_mₑ": 6.0, "electron_masses_by_direction_mₑ": {"along a": 2.3, "along b": 26, "along c": 32}, "electron_mass_within_layers_mₑ": 4.3, "electron_density_of_states_mass_mₑ": 12, "effective_density_of_conduction_states_at_300_K_per_cm3": 1.1e+21, "conduction_bottom_at": "zone-boundary point k = (0.5, 0.5, 0.5)", "distance_to_the_next_conduction_band_eV": 0.0, "hole_mass_mₑ": 13, "hole_masses_by_direction_mₑ": {"along b": 8.3, "along a": 12, "along c": 34}, "hole_mass_within_layers_mₑ": 9.7, "hole_density_of_states_mass_mₑ": 15, "effective_density_of_valence_states_at_300_K_per_cm3": 1.4e+21, "valence_top_at": "zone-boundary point k = (0.5, 0.5, 0)", "distance_to_the_next_valence_band_eV": 0.0}, "structure": {"cell": {"a": 7.539, "b": 8.615, "c": 10.06}, "sites": [["Ag", "2a", 0, 0, -0.0116], ["C", "4c", 0.0379, 0.22, 0.2552], ["C", "4c", 0.1236, 0.3311, 0.3304], ["C", "4c", 0.1738, 0.0646, 0.6648], ["C", "4c", 0.1701, 0.3127, 0.0684], ["C", "4c", 0.2335, 0.4357, 0.2645], ["O", "4c", -0.0372, 0.3665, 0.8038], ["O", "4c", 0.153, 0.4675, 0.6372], ["N", "4c", 0.0603, 0.2107, 0.1231], ["N", "4c", 0.2431, 0.9248, 0.8675], ["H", "4c", 0.0533, 0.8624, 0.2999], ["H", "4c", 0.105, 0.3388, 0.4371], ["H", "4c", 0.1213, 0.1499, 0.7348], ["H", "4c", 0.19, 0.3054, 0.962], ["H", "4c", 0.2345, 0.6231, 0.4028], ["S", "2a", 0, 0, 0.553], ["Cl", "2b", 0, 0.5, 0.7206]], "relaxed_in": "r²SCAN+rVV10", "starting_structure": "a measured one from the Crystallography Open Database"}, "ground_state": {"method": "r²SCAN+rVV10", "program": "dft", "energy_above_hull_meV_per_atom": 517, "magnetic_order": "none"}, "notes_on_the_results": {"notes": ["Two bands meet at the conduction bottom, to within 5 meV.", "Two bands meet at the valence top, to within 5 meV.", "HSE06 puts the valence top at Γ, so the holes' masses may differ from these.", "The remaining notes are on the crystal's structure and ground state.", "The crystal's relaxation moved far from the starting structure.", "Its volume ends 5% smaller than in the measured structure from which it began. The calculation leaves out thermal and zero-point expansion."], "on_the_method": {"known_error": "We have no test on bands as narrow as its electrons' and holes', whose masses depend strongly on the functional, and whose real carriers often hop as small polarons."}}, "run_times": {"this_property": ["r²SCAN+rVV10 single point with band energies, 7 runs (62 atoms, 3×3×3 k-mesh): from 14 s (bands at 2 k-points) to 3.0 min (bands at 320 k-points) on 16 vCPUs (AMD EPYC), summing to 10 min.", "BoltzTraP2, band interpolation and Boltzmann transport (62 atoms, 12 bands, 460 irreducible k-points): 9 s on 4 vCPUs (AMD EPYC).", "Together these used 2.7 vCPU-hours."]}}